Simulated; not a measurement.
{"series": "A free film of a compound in the phase tetragonal (P4₂/nmc) with (101) faces, 6 layers of cations thick, at its crystal's own lattice, bare, doped with 1 × (1 Ca for the host's cation and 1 O vacancy) in the cell", "what_changes": "the compound", "about": "These values are gathered from the members' own records, and the series may have further members that aren't given here. A pair of members is compared in the methods that have both. The methods disagree on it if two put it in opposite orders, each by more than any stated margin, and it's otherwise too close to tell if one is within that margin. Signs are counted likewise. A percentage is null where the mean size is within the margin. Agreement between methods doesn't show that they're right.", "quantities": [{"quantity": "the segregation energy from the middle to the top layer, in eV for each atom of the first-named dopant", "methods_and_checks": ["Single points, in VASP unless another code is named, on r²SCAN+rVV10 structures that the learned potential PET-MAD searched, at 0 K with static nuclei. One-shot HSE06 is HSE06's energy and levels on r²SCAN+rVV10's orbitals, without self-consistency. Each member is in the lowest form that was found to keep its phase and its dopants' depth, and their sites in those needn't be alike. r²SCAN+rVV10's segregation energies, against 4 estimated from annealed surfaces (Y in ZrO2 and Al2O3, Ca in MgO and Mg in Al2O3): 143% off on average (our mark is 50%), and 3 are too large in size; 4 of 4 have the right sign. This missed our marks. Their trends across dopants, and the solution energies, are unchecked. A search with twice the effort, from another seed, found a lower form, by over 0.05 eV a cell, in 3 of 35 of the dopants' depths that keep their phase. The largest gain was 1.05 eV a cell, or 70% of their mean solution energy."], "members": [{"member": "HfO2", "note": "Its record lists doubts. With the dopants in the middle, the bonds of a face's layer change by 0.36 Å, though the film passes our mark, so the values that count from it include that rearrangement.", "r²SCAN+rVV10": -1.629, "r²SCAN": -1.54, "PBEsol": -1.466, "LDA": -1.557, "one-shot HSE06": -1.525}, {"member": "ZrO2", "note": "Its record lists doubts. With the dopants in the middle, the bonds of a face's layer change by 0.39 Å, though the film passes our mark, so the values that count from it include that rearrangement.", "r²SCAN+rVV10": -1.54, "r²SCAN": -1.465, "PBEsol": -1.399, "LDA": -1.494, "one-shot HSE06": -1.481}, {"member": "Hf0.5Zr0.5O2", "note": "Its record lists doubts. With the dopants in the middle, the bonds of a face's layer change by 0.37 Å, though the film passes our mark, so the values that count from it include that rearrangement.", "r²SCAN+rVV10": -1.468, "r²SCAN": -1.39, "PBEsol": -1.347, "LDA": -1.433, "one-shot HSE06": -1.431}], "agreement": {"margin": 0.03, "all methods": {"on_each_member's_sign": {"agree": 3, "disagree": 0}, "on_each_pair's_order": {"agree": 3, "disagree": 0}}, "r²SCAN against r²SCAN+rVV10": {"on_each_member's_sign": {"agree": 3, "disagree": 0}, "on_each_pair's_order": {"agree": 3, "disagree": 0}, "mean_difference": 0.0807, "mean_absolute_difference_as_percent_of_the_mean_size": 5.2, "mean_absolute_difference_in_changes_between_members_as_percent_of_their_mean_size": 8.7}, "PBEsol against r²SCAN+rVV10": {"on_each_member's_sign": {"agree": 3, "disagree": 0}, "on_each_pair's_order": {"agree": 3, "disagree": 0}, "mean_difference": 0.142, "mean_absolute_difference_as_percent_of_the_mean_size": 9.2, "mean_absolute_difference_in_changes_between_members_as_percent_of_their_mean_size": 26.1}, "LDA against r²SCAN+rVV10": {"on_each_member's_sign": {"agree": 3, "disagree": 0}, "on_each_pair's_order": {"agree": 3, "disagree": 0}, "mean_difference": 0.051, "mean_absolute_difference_as_percent_of_the_mean_size": 3.3, "mean_absolute_difference_in_changes_between_members_as_percent_of_their_mean_size": 23.0}, "one-shot HSE06 against r²SCAN+rVV10": {"on_each_member's_sign": {"agree": 3, "disagree": 0}, "on_each_pair's_order": {"agree": 3, "disagree": 0}, "mean_difference": 0.0667, "mean_absolute_difference_as_percent_of_the_mean_size": 4.3, "mean_absolute_difference_in_changes_between_members_as_percent_of_their_mean_size": 41.6}}}, {"quantity": "the segregation energy from the middle to the second layer, in eV for each atom of the first-named dopant", "methods_and_checks": ["Single points, in VASP unless another code is named, on r²SCAN+rVV10 structures that the learned potential PET-MAD searched, at 0 K with static nuclei. One-shot HSE06 is HSE06's energy and levels on r²SCAN+rVV10's orbitals, without self-consistency. Each member is in the lowest form that was found to keep its phase and its dopants' depth, and their sites in those needn't be alike. r²SCAN+rVV10's segregation energies, against 4 estimated from annealed surfaces (Y in ZrO2 and Al2O3, Ca in MgO and Mg in Al2O3): 143% off on average (our mark is 50%), and 3 are too large in size; 4 of 4 have the right sign. This missed our marks. Their trends across dopants, and the solution energies, are unchecked. A search with twice the effort, from another seed, found a lower form, by over 0.05 eV a cell, in 3 of 35 of the dopants' depths that keep their phase. The largest gain was 1.05 eV a cell, or 70% of their mean solution energy."], "members": [{"member": "HfO2", "note": "Its record lists doubts. With the dopants in the middle, the bonds of a face's layer change by 0.36 Å, though the film passes our mark, so the values that count from it include that rearrangement.", "r²SCAN+rVV10": -0.821, "r²SCAN": -0.809, "PBEsol": -0.799, "LDA": -0.844, "one-shot HSE06": -0.836}, {"member": "ZrO2", "note": "Its record lists doubts. With the dopants in the middle, the bonds of a face's layer change by 0.39 Å, though the film passes our mark, so the values that count from it include that rearrangement.", "r²SCAN+rVV10": -0.836, "r²SCAN": -0.819, "PBEsol": -0.796, "LDA": -0.838, "one-shot HSE06": -0.832}, {"member": "Hf0.5Zr0.5O2", "note": "Its record lists doubts. With the dopants in the middle, the bonds of a face's layer change by 0.37 Å, though the film passes our mark, so the values that count from it include that rearrangement.", "r²SCAN+rVV10": -0.859, "r²SCAN": -0.843, "PBEsol": -0.823, "LDA": -0.878, "one-shot HSE06": -0.865}], "agreement": {"margin": 0.03, "all methods": {"on_each_member's_sign": {"agree": 3, "disagree": 0}, "on_each_pair's_order": {"agree": 0, "disagree": 0, "too_close_to_tell": 3}}, "r²SCAN against r²SCAN+rVV10": {"on_each_member's_sign": {"agree": 3, "disagree": 0}, "on_each_pair's_order": {"agree": 1, "disagree": 0, "too_close_to_tell": 2}, "mean_difference": 0.015, "mean_absolute_difference_as_percent_of_the_mean_size": 1.8, "mean_absolute_difference_in_changes_between_members_as_percent_of_their_mean_size": null}, "PBEsol against r²SCAN+rVV10": {"on_each_member's_sign": {"agree": 3, "disagree": 0}, "on_each_pair's_order": {"agree": 0, "disagree": 0, "too_close_to_tell": 3}, "mean_difference": 0.0327, "mean_absolute_difference_as_percent_of_the_mean_size": 3.9, "mean_absolute_difference_in_changes_between_members_as_percent_of_their_mean_size": null}, "LDA against r²SCAN+rVV10": {"on_each_member's_sign": {"agree": 3, "disagree": 0}, "on_each_pair's_order": {"agree": 1, "disagree": 0, "too_close_to_tell": 2}, "mean_difference": -0.0147, "mean_absolute_difference_as_percent_of_the_mean_size": 1.7, "mean_absolute_difference_in_changes_between_members_as_percent_of_their_mean_size": null}, "one-shot HSE06 against r²SCAN+rVV10": {"on_each_member's_sign": {"agree": 3, "disagree": 0}, "on_each_pair's_order": {"agree": 0, "disagree": 0, "too_close_to_tell": 3}, "mean_difference": -0.00567, "mean_absolute_difference_as_percent_of_the_mean_size": 1.0, "mean_absolute_difference_in_changes_between_members_as_percent_of_their_mean_size": null}}}, {"quantity": "the segregation energy from the second to the top layer, in eV for each atom of the first-named dopant", "methods_and_checks": ["Single points, in VASP unless another code is named, on r²SCAN+rVV10 structures that the learned potential PET-MAD searched, at 0 K with static nuclei. One-shot HSE06 is HSE06's energy and levels on r²SCAN+rVV10's orbitals, without self-consistency. Each member is in the lowest form that was found to keep its phase and its dopants' depth, and their sites in those needn't be alike. r²SCAN+rVV10's segregation energies, against 4 estimated from annealed surfaces (Y in ZrO2 and Al2O3, Ca in MgO and Mg in Al2O3): 143% off on average (our mark is 50%), and 3 are too large in size; 4 of 4 have the right sign. This missed our marks. Their trends across dopants, and the solution energies, are unchecked. A search with twice the effort, from another seed, found a lower form, by over 0.05 eV a cell, in 3 of 35 of the dopants' depths that keep their phase. The largest gain was 1.05 eV a cell, or 70% of their mean solution energy."], "members": [{"member": "HfO2", "note": "Its record lists doubts. With the dopants in the middle, the bonds of a face's layer change by 0.36 Å, though the film passes our mark, so the values that count from it include that rearrangement.", "r²SCAN+rVV10": -0.808, "r²SCAN": -0.73, "PBEsol": -0.667, "LDA": -0.713, "one-shot HSE06": -0.688}, {"member": "ZrO2", "note": "Its record lists doubts. With the dopants in the middle, the bonds of a face's layer change by 0.39 Å, though the film passes our mark, so the values that count from it include that rearrangement.", "r²SCAN+rVV10": -0.704, "r²SCAN": -0.646, "PBEsol": -0.603, "LDA": -0.656, "one-shot HSE06": -0.649}, {"member": "Hf0.5Zr0.5O2", "note": "Its record lists doubts. With the dopants in the middle, the bonds of a face's layer change by 0.37 Å, though the film passes our mark, so the values that count from it include that rearrangement.", "r²SCAN+rVV10": -0.609, "r²SCAN": -0.547, "PBEsol": -0.524, "LDA": -0.554, "one-shot HSE06": -0.566}], "agreement": {"margin": 0.03, "all methods": {"on_each_member's_sign": {"agree": 3, "disagree": 0}, "on_each_pair's_order": {"agree": 3, "disagree": 0}}, "r²SCAN against r²SCAN+rVV10": {"on_each_member's_sign": {"agree": 3, "disagree": 0}, "on_each_pair's_order": {"agree": 3, "disagree": 0}, "mean_difference": 0.066, "mean_absolute_difference_as_percent_of_the_mean_size": 9.3, "mean_absolute_difference_in_changes_between_members_as_percent_of_their_mean_size": 10.1}, "PBEsol against r²SCAN+rVV10": {"on_each_member's_sign": {"agree": 3, "disagree": 0}, "on_each_pair's_order": {"agree": 3, "disagree": 0}, "mean_difference": 0.109, "mean_absolute_difference_as_percent_of_the_mean_size": 15.4, "mean_absolute_difference_in_changes_between_members_as_percent_of_their_mean_size": 28.1}, "LDA against r²SCAN+rVV10": {"on_each_member's_sign": {"agree": 3, "disagree": 0}, "on_each_pair's_order": {"agree": 3, "disagree": 0}, "mean_difference": 0.066, "mean_absolute_difference_as_percent_of_the_mean_size": 9.3, "mean_absolute_difference_in_changes_between_members_as_percent_of_their_mean_size": 23.6}, "one-shot HSE06 against r²SCAN+rVV10": {"on_each_member's_sign": {"agree": 3, "disagree": 0}, "on_each_pair's_order": {"agree": 3, "disagree": 0}, "mean_difference": 0.0727, "mean_absolute_difference_as_percent_of_the_mean_size": 10.3, "mean_absolute_difference_in_changes_between_members_as_percent_of_their_mean_size": 38.7}}}, {"quantity": "the solution energy in the middle, against the dopants' and the host's own compounds, in eV for each atom of the first-named dopant", "methods_and_checks": ["Single points, in VASP unless another code is named, on r²SCAN+rVV10 structures that the learned potential PET-MAD searched, at 0 K with static nuclei. One-shot HSE06 is HSE06's energy and levels on r²SCAN+rVV10's orbitals, without self-consistency. Each member is in the lowest form that was found to keep its phase and its dopants' depth, and their sites in those needn't be alike. r²SCAN+rVV10's segregation energies, against 4 estimated from annealed surfaces (Y in ZrO2 and Al2O3, Ca in MgO and Mg in Al2O3): 143% off on average (our mark is 50%), and 3 are too large in size; 4 of 4 have the right sign. This missed our marks. Their trends across dopants, and the solution energies, are unchecked. A search with twice the effort, from another seed, found a lower form, by over 0.05 eV a cell, in 3 of 35 of the dopants' depths that keep their phase. The largest gain was 1.05 eV a cell, or 70% of their mean solution energy."], "members": [{"member": "HfO2", "note": "Its record lists doubts. With the dopants in the middle, the bonds of a face's layer change by 0.36 Å, though the film passes our mark, so the values that count from it include that rearrangement.", "r²SCAN+rVV10": -0.003, "r²SCAN": -0.173, "PBEsol": -0.097, "LDA": 0.064, "one-shot HSE06": -0.278}, {"member": "ZrO2", "note": "Its record lists doubts. With the dopants in the middle, the bonds of a face's layer change by 0.39 Å, though the film passes our mark, so the values that count from it include that rearrangement.", "r²SCAN+rVV10": 0.237, "r²SCAN": 0.091, "PBEsol": 0.083, "LDA": 0.258, "one-shot HSE06": -0.043}, {"member": "Hf0.5Zr0.5O2", "note": "Its record lists doubts. With the dopants in the middle, the bonds of a face's layer change by 0.37 Å, though the film passes our mark, so the values that count from it include that rearrangement.", "r²SCAN+rVV10": -0.012, "r²SCAN": -0.16, "PBEsol": -0.103, "LDA": 0.045, "one-shot HSE06": -0.243}], "agreement": {"margin": 0.03, "all methods": {"on_each_member's_sign": {"agree": 0, "disagree": 3}, "on_each_pair's_order": {"agree": 2, "disagree": 0, "too_close_to_tell": 1}}, "r²SCAN against r²SCAN+rVV10": {"on_each_member's_sign": {"agree": 1, "disagree": 0, "too_close_to_tell": 2}, "on_each_pair's_order": {"agree": 2, "disagree": 0, "too_close_to_tell": 1}, "mean_difference": -0.155, "mean_absolute_difference_as_percent_of_the_mean_size": 184.1, "mean_absolute_difference_in_changes_between_members_as_percent_of_their_mean_size": 9.6}, "PBEsol against r²SCAN+rVV10": {"on_each_member's_sign": {"agree": 1, "disagree": 0, "too_close_to_tell": 2}, "on_each_pair's_order": {"agree": 2, "disagree": 0, "too_close_to_tell": 1}, "mean_difference": -0.113, "mean_absolute_difference_as_percent_of_the_mean_size": 134.5, "mean_absolute_difference_in_changes_between_members_as_percent_of_their_mean_size": 25.3}, "LDA against r²SCAN+rVV10": {"on_each_member's_sign": {"agree": 1, "disagree": 0, "too_close_to_tell": 2}, "on_each_pair's_order": {"agree": 2, "disagree": 0, "too_close_to_tell": 1}, "mean_difference": 0.0483, "mean_absolute_difference_as_percent_of_the_mean_size": 57.5, "mean_absolute_difference_in_changes_between_members_as_percent_of_their_mean_size": 18.5}, "one-shot HSE06 against r²SCAN+rVV10": {"on_each_member's_sign": {"agree": 0, "disagree": 1, "too_close_to_tell": 2}, "on_each_pair's_order": {"agree": 2, "disagree": 0, "too_close_to_tell": 1}, "mean_difference": -0.262, "mean_absolute_difference_as_percent_of_the_mean_size": 311.9, "mean_absolute_difference_in_changes_between_members_as_percent_of_their_mean_size": 19.7}}}, {"quantity": "the solution energy in the top layer, against the dopants' and the host's own compounds, in eV for each atom of the first-named dopant", "methods_and_checks": ["Single points, in VASP unless another code is named, on r²SCAN+rVV10 structures that the learned potential PET-MAD searched, at 0 K with static nuclei. One-shot HSE06 is HSE06's energy and levels on r²SCAN+rVV10's orbitals, without self-consistency. Each member is in the lowest form that was found to keep its phase and its dopants' depth, and their sites in those needn't be alike. r²SCAN+rVV10's segregation energies, against 4 estimated from annealed surfaces (Y in ZrO2 and Al2O3, Ca in MgO and Mg in Al2O3): 143% off on average (our mark is 50%), and 3 are too large in size; 4 of 4 have the right sign. This missed our marks. Their trends across dopants, and the solution energies, are unchecked. A search with twice the effort, from another seed, found a lower form, by over 0.05 eV a cell, in 3 of 35 of the dopants' depths that keep their phase. The largest gain was 1.05 eV a cell, or 70% of their mean solution energy."], "members": [{"member": "HfO2", "note": "Its record lists doubts. With the dopants in the middle, the bonds of a face's layer change by 0.36 Å, though the film passes our mark, so the values that count from it include that rearrangement.", "r²SCAN+rVV10": -1.632, "r²SCAN": -1.712, "PBEsol": -1.563, "LDA": -1.493, "one-shot HSE06": -1.803}, {"member": "ZrO2", "note": "Its record lists doubts. With the dopants in the middle, the bonds of a face's layer change by 0.39 Å, though the film passes our mark, so the values that count from it include that rearrangement.", "r²SCAN+rVV10": -1.303, "r²SCAN": -1.374, "PBEsol": -1.316, "LDA": -1.236, "one-shot HSE06": -1.524}, {"member": "Hf0.5Zr0.5O2", "note": "Its record lists doubts. With the dopants in the middle, the bonds of a face's layer change by 0.37 Å, though the film passes our mark, so the values that count from it include that rearrangement.", "r²SCAN+rVV10": -1.481, "r²SCAN": -1.55, "PBEsol": -1.449, "LDA": -1.388, "one-shot HSE06": -1.674}], "agreement": {"margin": 0.03, "all methods": {"on_each_member's_sign": {"agree": 3, "disagree": 0}, "on_each_pair's_order": {"agree": 3, "disagree": 0}}, "r²SCAN against r²SCAN+rVV10": {"on_each_member's_sign": {"agree": 3, "disagree": 0}, "on_each_pair's_order": {"agree": 3, "disagree": 0}, "mean_difference": -0.0733, "mean_absolute_difference_as_percent_of_the_mean_size": 5.0, "mean_absolute_difference_in_changes_between_members_as_percent_of_their_mean_size": 3.3}, "PBEsol against r²SCAN+rVV10": {"on_each_member's_sign": {"agree": 3, "disagree": 0}, "on_each_pair's_order": {"agree": 3, "disagree": 0}, "mean_difference": 0.0293, "mean_absolute_difference_as_percent_of_the_mean_size": 2.6, "mean_absolute_difference_in_changes_between_members_as_percent_of_their_mean_size": 24.9}, "LDA against r²SCAN+rVV10": {"on_each_member's_sign": {"agree": 3, "disagree": 0}, "on_each_pair's_order": {"agree": 3, "disagree": 0}, "mean_difference": 0.0997, "mean_absolute_difference_as_percent_of_the_mean_size": 6.8, "mean_absolute_difference_in_changes_between_members_as_percent_of_their_mean_size": 21.9}, "one-shot HSE06 against r²SCAN+rVV10": {"on_each_member's_sign": {"agree": 3, "disagree": 0}, "on_each_pair's_order": {"agree": 3, "disagree": 0}, "mean_difference": -0.195, "mean_absolute_difference_as_percent_of_the_mean_size": 13.2, "mean_absolute_difference_in_changes_between_members_as_percent_of_their_mean_size": 15.2}}}, {"quantity": "the change in the top's vacuum level over the bottom's, with the dopants in the top layer, in eV", "methods_and_checks": ["Single points, in VASP unless another code is named, on r²SCAN+rVV10 structures that the learned potential PET-MAD searched, at 0 K with static nuclei. One-shot HSE06 is HSE06's energy and levels on r²SCAN+rVV10's orbitals, without self-consistency. Each member is in the lowest form that was found to keep its phase and its dopants' depth, and their sites in those needn't be alike. It hasn't been checked against measurements. A search with twice the effort, from another seed, found a lower form, by over 0.05 eV a cell, in 3 of 35 of the dopants' depths that keep their phase. The largest gain was 1.05 eV a cell, or 70% of their mean solution energy. A doped film often has several nearly tied forms, and which is lowest can change the vacuum's step by 1 eV, or as much as its whole size."], "members": [{"member": "HfO2", "note": "Its record lists doubts. With the dopants in the middle, the bonds of a face's layer change by 0.36 Å, though the film passes our mark, so the values that count from it include that rearrangement.", "r²SCAN+rVV10": -0.45, "r²SCAN": -0.45, "PBEsol": -0.46, "LDA": -0.46}, {"member": "ZrO2", "note": "Its record lists doubts. With the dopants in the middle, the bonds of a face's layer change by 0.39 Å, though the film passes our mark, so the values that count from it include that rearrangement.", "r²SCAN+rVV10": -0.53, "r²SCAN": -0.53, "PBEsol": -0.54, "LDA": -0.53}, {"member": "Hf0.5Zr0.5O2", "note": "Its record lists doubts. With the dopants in the middle, the bonds of a face's layer change by 0.37 Å, though the film passes our mark, so the values that count from it include that rearrangement.", "r²SCAN+rVV10": -0.48, "r²SCAN": -0.48, "PBEsol": -0.49, "LDA": -0.49}], "agreement": {"margin": 0.05, "all methods": {"on_each_member's_sign": {"agree": 3, "disagree": 0}, "on_each_pair's_order": {"agree": 1, "disagree": 0, "too_close_to_tell": 2}}, "r²SCAN against r²SCAN+rVV10": {"on_each_member's_sign": {"agree": 3, "disagree": 0}, "on_each_pair's_order": {"agree": 1, "disagree": 0, "too_close_to_tell": 2}, "mean_difference": 0.0, "mean_absolute_difference_as_percent_of_the_mean_size": 0.0, "mean_absolute_difference_in_changes_between_members_as_percent_of_their_mean_size": 0.0}, "PBEsol against r²SCAN+rVV10": {"on_each_member's_sign": {"agree": 3, "disagree": 0}, "on_each_pair's_order": {"agree": 1, "disagree": 0, "too_close_to_tell": 2}, "mean_difference": -0.01, "mean_absolute_difference_as_percent_of_the_mean_size": 2.1, "mean_absolute_difference_in_changes_between_members_as_percent_of_their_mean_size": 0.0}, "LDA against r²SCAN+rVV10": {"on_each_member's_sign": {"agree": 3, "disagree": 0}, "on_each_pair's_order": {"agree": 1, "disagree": 0, "too_close_to_tell": 2}, "mean_difference": -0.00667, "mean_absolute_difference_as_percent_of_the_mean_size": 1.4, "mean_absolute_difference_in_changes_between_members_as_percent_of_their_mean_size": 12.5}}}]}